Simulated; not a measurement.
{"formula": "ZnAlON", "space_group": "Pca2_1", "property": "large polarons", "method": {"name": "r²SCAN, by Fröhlich's model and Feynman's solution of it, from the band masses, the Born charges and the vibrations at Γ", "program": "dft", "known_error": "In our tests on six simple semiconductors and halides, the electrons' coupling lay within 20% of the value that follows from measurements in five (listed by Devreese, arXiv:cond-mat/0004497) and was half of it in CuCl (whose measured phonon we took from memory), and holes, edges of d or f bands and compounds of Pb, Bi or Po weren't tested."}, "notes": ["Masses are in electron masses, at the polar phonons' energy from each band edge, and α is the Fröhlich coupling. The model leaves out short-range forces, which can trap a carrier whatever its α.", "Here k is in the reciprocal vectors of the cell that is given.", "The remaining notes are on the crystal's structure and ground state.", "The gap in r²SCAN is typically 20 to 30% too narrow, by our tests."], "values": {"electron_frohlich_coupling": 0.927, "electron_polaron_binding_meV": 64, "electron_polaron_mass_m_e": 0.33, "hole_frohlich_coupling": null, "hole_polaron_binding_meV": null, "hole_polaron_mass_m_e": null, "mean_longitudinal_polar_phonon_meV": 69}, "structure": {"cell": {"a": 5.38, "b": 7.073, "c": 5.049}, "sites": [["Zn", "4a", 0.1588, 0.0651, 0], ["Al", "4a", 0.0774, 0.6168, 0.1065], ["O", "4a", 0.1296, 0.5533, 0.7621], ["N", "4a", 0.0265, 0.1465, 0.6612]], "relaxed_in": "r²SCAN", "starting_structure": "a calculated one from the Open Quantum Materials Database"}, "ground_state": {"method": "r²SCAN", "program": "dft", "energy_above_hull_meV_per_atom": 65, "magnetic_order": "none"}, "notes_on_the_results": {"notes": ["ε∞ is 4.23 and ε₀ is 8.37, and 1/ε∞ − 1/ε₀, as a mean over directions, is 0.117. The longitudinal polar modes that screen most lie between 32 and 113 meV. One mean stands for them only roughly.", "Electrons, at Γ: the conductivity mass is 0.28, and α uses ⟨√m⟩² = 0.28. Summed over the polar modes, α is 0.93, and with a mean phonon of 69 meV the length √(ħ/2mω) is 14.0 Å. The polaron is bound by 64.4 meV, and its mass is 0.33.", "Holes, at a point near k = (0.07, 0.03, 0.02): the conductivity mass is 2.4, and α uses ⟨√m⟩² = 3.5. Summed over the polar modes, α is 3.19, and with a mean phonon of 71 meV the length √(ħ/2mω) is 3.9 Å. The polaron is bound by 236 meV, and its mass is 7.0. With the band's anisotropy, the coupling is taken to add to the polaron's mass as α = 4.37 would in a round band. By direction and band, the masses run from about 1.2 to 27 or more, so one mass stands for them only roughly. So heavy a carrier, with so short a length, may really be a small polaron, which this model doesn't describe. None of these numbers for the holes counts as a value, since in r²SCAN another valley at the zone-boundary point k = (0, 0.5, 0), or a flat stretch of the band, lies within 0.05 eV of their edge, and the model leaves that out.", "The remaining notes are on the crystal's structure and ground state.", "The crystal lies 65 meV per atom above another structure of this formula, one from OQMD in space group Pmc2_1."]}, "run_times": {"this_property": ["r²SCAN DFPT Γ-point phonons, permittivity and Born charges with their ground state (16 atoms, 72 k-points, further k-points of its own for the field's response): 36 s on 16 vCPUs (AMD EPYC).", "r²SCAN single point with band energies, 4 runs (16 atoms, 54 k-points): from 9 s (bands at 1 k-point) to 17 s (bands at 56 k-points) on 4 vCPUs (AMD EPYC), summing to 51 s.", "r²SCAN single point with band energies (16 atoms, 54 k-points, bands at 393 k-points): 19 s on 16 vCPUs (AMD EPYC).", "Together these used 18 vCPU-minutes."]}}